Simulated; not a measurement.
{"material": "amorphous Y₀.₈Zr₀.₂O₁.₆ on GaSb", "family": "amorphous insulators on silicon, germanium and other cubic channels", "design": {"channel": "GaSb", "host": "Y", "guest": "Zr", "share": 0.2, "nitrogen": 0}, "what": "one periodic stack of amorphous Y₀.₈Zr₀.₂O₁.₆ and GaSb(001), with two interfaces", "formula": "Ga48Y44Zr11O100Sb40", "method": "A stack is periodic, with two abrupt interfaces on GaSb(001), and has no native oxide, interlayer, hydrogen or fixed charge. Both of the channel's faces end in Ga. The insulator has just enough extra anions to take the electrons of the faces' cut bonds. The insulator was melted and quenched between the faces by the learned potential PET-MAD, with every mass set to 25 u, under restraints that keep the channel whole, its back bonds free of anions, the anions apart and the film unpolarised. Then r²SCAN relaxed it for up to about eight steps at one k-point, with the channel's inner planes held, and lined up the two sides by the potentials at their atoms. The insulator's edges are medians over 6 cells of the glass alone, which PET-MAD quenched and r²SCAN relaxed. They are from PBE0 with 1/ε∞ of exact exchange, in one snapshot of PET-MAD's zero-point and 300 K vibrations. The channel's edges are HSE06's at r²SCAN's lattice, with the valence edge raised as spin–orbit coupling raises r²SCAN's. The code is our DFT code, but for the channel's lattice and spin–orbit shift and the glass's ε∞, which are VASP's.", "check_against_measurements": {"summary": "This method failed its check, against internal photoemission from one group on 12 channels and photoemission from seven groups on silicon. Between channels, a change in the insulator's conduction edge over the channel's valence edge was 0.68 eV off (root mean square), where 0.5 was allowed and predicting no change gives 0.70. A change of insulator was 0.69 eV off for electrons, against 0.64, and 0.87 for holes, against 0.92. Without silica, both were about twice as far off as predicting no change. Against internal photoemission, the conduction edges of insulators other than silica lay 0.5 eV too low on silicon, on average, and 0.5 eV too high on germanium. Barriers for holes were 0.7 eV too high on average, and Al₂O₃'s and HfO₂'s on silicon 0.9 to 2.3 eV too high. Nine of the alloy channels weren't compared, SiGe among them. The channel's gap, which the barrier for electrons subtracts, is unchecked, as are the density, the permittivity and the bonds.", "properties": {}}, "caveats": ["The potential feels no long-range field, and it sets where the ions near the interface end up, and so the interface's dipole. Melting eight pairs again in r²SCAN moved their mean barriers by up to 0.7 eV, and the standard errors leave that out.", "A stack has a gap if r²SCAN gives it over 0.3 eV at its one k-point. The others are averaged in, and the mean is unsound if they are the majority.", "By our own rule, a cell is partly crystallised if its cations' strongest Bragg peak is over half a perfect crystal's. Glassy ones have 0.15 to 0.4 of it, and some lie between.", "The hybrid's gaps of these glasses can miss those of real films by about 2 eV either way. Silica's is 9.9 eV against a measured 8.9 (Afanas'ev and Stesmans, 2000)."], "this_stack": {"electron_barrier_ev": 2.076, "hole_barrier_ev": 3.014, "r2scan_gap_at_one_k_point_ev": 1.112}, "mean_of_all_stacks": {"electron_barrier_ev": 1.98, "hole_barrier_ev": 3.11, "percent_with_a_gap": 100.0}, "partly_crystallised": false, "strongest_bragg_peak_of_the_cations": 0.249, "mean_atom_of_the_channel_faces": {"bonds_to_insulator_anions": 2.0, "bonds_to_insulator_cations": 0.0, "bonds_along_the_face": 0.0, "share_with_under_four_bonds": 0.062}, "largest_force_left_ev_angstrom": 0.063, "quench_ps": 13.8, "structure_from_learned_potential": {"lattice_angstrom": [[12.272, 0.0, 0.0], [0.0, 12.272, 0.0], [0.0, 0.0, 32.63]], "sites_fractional": [["Ga", 0.9573, 0.969, 0.4814], ["Ga", 0.2665, 0.2784, 0.4703], ["Ga", 0.9791, 0.4813, 0.469], ["Ga", 0.2755, 0.7737, 0.4665], ["Ga", 0.4752, 0.9803, 0.4714], ["Ga", 0.7841, 0.2771, 0.4696], ["Ga", 0.468, 0.4852, 0.4712], ["Ga", 0.752, 0.7837, 0.4832], ["Sb", 0.1252, 0.3799, 0.4228], ["Sb", 0.3702, 0.128, 0.4239], ["Sb", 0.1129, 0.8768, 0.4292], ["Sb", 0.3731, 0.6249, 0.4213], ["Sb", 0.627, 0.383, 0.4257], ["Sb", 0.8795, 0.122, 0.426], ["Sb", 0.6212, 0.8737, 0.4264], ["Sb", 0.8668, 0.6361, 0.4301], ["Ga", 0.0014, 0.248, 0.3772], ["Ga", 0.2419, 0.9977, 0.3782], ["Ga", 0.9978, 0.7478, 0.3788], ["Ga", 0.2481, 0.5007, 0.375], ["Ga", 0.5019, 0.2505, 0.3772], ["Ga", 0.7485, 0.0007, 0.3784], ["Ga", 0.5028, 0.7502, 0.3765], ["Ga", 0.7545, 0.5088, 0.3778], ["Sb", 0.125, 0.125, 0.3291], ["Sb", 0.375, 0.375, 0.3291], ["Sb", 0.125, 0.625, 0.3291], ["Sb", 0.375, 0.875, 0.3291], ["Sb", 0.625, 0.125, 0.3291], ["Sb", 0.875, 0.375, 0.3291], ["Sb", 0.625, 0.625, 0.3291], ["Sb", 0.875, 0.875, 0.3291], ["Ga", 0.0, 0.0, 0.2821], ["Ga", 0.25, 0.25, 0.2821], ["Ga", 0.0, 0.5, 0.2821], ["Ga", 0.25, 0.75, 0.2821], ["Ga", 0.5, 0.0, 0.2821], ["Ga", 0.75, 0.25, 0.2821], ["Ga", 0.5, 0.5, 0.2821], ["Ga", 0.75, 0.75, 0.2821], ["Sb", 0.125, 0.375, 0.2351], ["Sb", 0.375, 0.125, 0.2351], ["Sb", 0.125, 0.875, 0.2351], ["Sb", 0.375, 0.625, 0.2351], ["Sb", 0.625, 0.375, 0.2351], ["Sb", 0.875, 0.125, 0.2351], ["Sb", 0.625, 0.875, 0.2351], ["Sb", 0.875, 0.625, 0.2351], ["Ga", 0.0, 0.25, 0.188], ["Ga", 0.25, 0.0, 0.188], ["Ga", 0.0, 0.75, 0.188], ["Ga", 0.25, 0.5, 0.188], ["Ga", 0.5, 0.25, 0.188], ["Ga", 0.75, 0.0, 0.188], ["Ga", 0.5, 0.75, 0.188], ["Ga", 0.75, 0.5, 0.188], ["Sb", 0.125, 0.125, 0.141], ["Sb", 0.375, 0.375, 0.141], ["Sb", 0.125, 0.625, 0.141], ["Sb", 0.375, 0.875, 0.141], ["Sb", 0.625, 0.125, 0.141], ["Sb", 0.875, 0.375, 0.141], ["Sb", 0.625, 0.625, 0.141], ["Sb", 0.875, 0.875, 0.141], ["Ga", 0.9979, 0.0016, 0.0956], ["Ga", 0.2483, 0.255, 0.0923], ["Ga", 0.0031, 0.5004, 0.0901], ["Ga", 0.2569, 0.7429, 0.0908], ["Ga", 0.4963, 0.0039, 0.0918], ["Ga", 0.7459, 0.2544, 0.0921], ["Ga", 0.4955, 0.5048, 0.0896], ["Ga", 0.7536, 0.7493, 0.0935], ["Sb", 0.1434, 0.3883, 0.0399], ["Sb", 0.3679, 0.1287, 0.043], ["Sb", 0.1208, 0.8761, 0.0491], ["Sb", 0.3934, 0.645, 0.036], ["Sb", 0.6159, 0.3724, 0.0414], ["Sb", 0.8875, 0.1353, 0.0481], ["Sb", 0.6422, 0.8893, 0.0461], ["Sb", 0.8801, 0.6353, 0.043], ["Ga", 0.0464, 0.2239, 0.0023], ["Ga", 0.2228, 0.0096, 0.9997], ["Ga", 0.9804, 0.794, 0.9956], ["Ga", 0.2888, 0.5027, 0.9861], ["Ga", 0.4587, 0.276, 0.9918], ["Ga", 0.7802, 0.0067, 0.9981], ["Ga", 0.594, 0.7575, 0.9862], ["Ga", 0.7335, 0.521, 0.0019], ["O", 0.9634, 0.81, 0.8301], ["Y", 0.0893, 0.942, 0.8369], ["Zr", 0.9631, 0.2955, 0.7286], ["O", 0.4887, 0.8817, 0.7199], ["O", 0.986, 0.2313, 0.8651], ["O", 0.2871, 0.2946, 0.6076], ["Y", 0.6113, 0.1317, 0.8992], ["Y", 0.4851, 0.4274, 0.7563], ["O", 0.6952, 0.919, 0.8595], ["O", 0.9265, 0.0002, 0.8776], ["O", 0.8199, 0.9133, 0.4978], ["O", 0.0299, 0.1315, 0.7033], ["O", 0.3123, 0.1921, 0.7148], ["Zr", 0.731, 0.0286, 0.6496], ["O", 0.2841, 0.9383, 0.9541], ["Y", 0.9688, 0.1719, 0.6342], ["Y", 0.8535, 0.465, 0.6501], ["Zr", 0.8084, 0.5256, 0.7479], ["Y", 0.7947, 0.9039, 0.9144], ["O", 0.1976, 0.6179, 0.7557], ["O", 0.9878, 0.3399, 0.6652], ["O", 0.7449, 0.2036, 0.8602], ["O", 0.0622, 0.7559, 0.9504], ["O", 0.9796, 0.5067, 0.6004], ["Y", 0.5785, 0.5171, 0.6663], ["Y", 0.0404, 0.7095, 0.7803], ["O", 0.7987, 0.4168, 0.7923], ["Zr", 0.4831, 0.5984, 0.8543], ["Y", 0.6887, 0.2592, 0.7154], ["O", 0.2333, 0.4294, 0.6877], ["O", 0.8802, 0.8987, 0.976], ["O", 0.8106, 0.1593, 0.672], ["O", 0.4885, 0.5338, 0.5232], ["O", 0.4526, 0.772, 0.5848], ["Y", 0.001, 0.8946, 0.5872], ["O", 0.6466, 0.623, 0.9725], ["O", 0.1217, 0.4068, 0.8293], ["Y", 0.2621, 0.6088, 0.6947], ["O", 0.1142, 0.0754, 0.6132], ["Zr", 0.1753, 0.4893, 0.884], ["O", 0.4861, 0.5119, 0.6088], ["Y", 0.4697, 0.8143, 0.6527], ["Y", 0.806, 0.0774, 0.5495], ["O", 0.2494, 0.9892, 0.7136], ["O", 0.1317, 0.1137, 0.9747], ["Zr", 0.9444, 0.3823, 0.5556], ["O", 0.7936, 0.9039, 0.6884], ["O", 0.98, 0.0209, 0.5335], ["Y", 0.2628, 0.7101, 0.8322], ["O", 0.1805, 0.8364, 0.5897], ["O", 0.9833, 0.7434, 0.5514], ["O", 0.2449, 0.7248, 0.5179], ["Y", 0.2433, 0.7674, 0.9363], ["O", 0.0218, 0.5147, 0.5217], ["O", 0.4707, 0.2052, 0.94], ["Y", 0.5649, 0.6438, 0.5674], ["Y", 0.3677, 0.3089, 0.6706], ["O", 0.9825, 0.8078, 0.7298], ["O", 0.6406, 0.8803, 0.6318], ["Y", 0.5301, 0.2239, 0.502], ["Zr", 0.9881, 0.7352, 0.674], ["O", 0.3443, 0.3487, 0.7833], ["Y", 0.1307, 0.4307, 0.6303], ["O", 0.8203, 0.3883, 0.7109], ["O", 0.6281, 0.0686, 0.7029], ["Y", 0.5367, 0.852, 0.8808], ["Y", 0.0055, 0.7054, 0.8881], ["O", 0.7027, 0.6315, 0.6146], ["O", 0.7978, 0.4586, 0.8705], ["O", 0.8281, 0.7263, 0.8927], ["O", 0.8822, 0.7579, 0.6236], ["O", 0.2352, 0.5743, 0.9384], ["O", 0.7291, 0.053, 0.9467], ["O", 0.5107, 0.2743, 0.5634], ["O", 0.3117, 0.0565, 0.5676], ["O", 0.2522, 0.1131, 0.7968], ["Y", 0.4297, 0.1931, 0.8069], ["O", 0.3022, 0.782, 0.6826], ["Y", 0.7777, 0.7829, 0.8246], ["O", 0.7139, 0.7025, 0.5284], ["O", 0.1676, 0.8037, 0.8794], ["O", 0.2326, 0.5149, 0.5838], ["O", 0.8556, 0.2049, 0.7583], ["O", 0.6206, 0.6942, 0.8588], ["Y", 0.4357, 0.0617, 0.6997], ["O", 0.391, 0.3574, 0.49], ["O", 0.9653, 0.2514, 0.9559], ["O", 0.3831, 0.393, 0.9673], ["Y", 0.1863, 0.433, 0.7672], ["O", 0.9948, 0.4556, 0.7561], ["O", 0.5533, 0.4832, 0.8874], ["O", 0.6971, 0.3851, 0.644], ["O", 0.4753, 0.0191, 0.8846], ["O", 0.707, 0.2199, 0.5143], ["O", 0.5066, 0.049, 0.7745], ["O", 0.2178, 0.3459, 0.9007], ["Zr", 0.1778, 0.1237, 0.7436], ["O", 0.8655, 0.0145, 0.6092], ["Y", 0.131, 0.6457, 0.5572], ["O", 0.5152, 0.0563, 0.5183], ["O", 0.4328, 0.5676, 0.7117], ["Zr", 0.2018, 0.1798, 0.5752], ["Y", 0.542, 0.6866, 0.7506], ["Y", 0.6878, 0.3025, 0.5865], ["Y", 0.8488, 0.6401, 0.5694], ["Y", 0.3281, 0.0806, 0.9115], ["O", 0.0983, 0.6194, 0.8377], ["O", 0.5948, 0.7024, 0.6817], ["Y", 0.4102, 0.3472, 0.8989], ["O", 0.6651, 0.108, 0.5966], ["O", 0.4698, 0.1749, 0.6504], ["O", 0.8604, 0.2361, 0.5773], ["O", 0.5914, 0.2909, 0.7749], ["O", 0.5336, 0.2623, 0.8597], ["Y", 0.0158, 0.1128, 0.9167], ["O", 0.0448, 0.8793, 0.6549], ["Y", 0.1665, 0.2328, 0.8425], ["O", 0.0661, 0.2945, 0.5872], ["O", 0.7974, 0.4475, 0.5685], ["O", 0.533, 0.5484, 0.8006], ["O", 0.3349, 0.2079, 0.8646], ["Y", 0.4772, 0.0961, 0.5932], ["Y", 0.6731, 0.3557, 0.8352], ["O", 0.6189, 0.8274, 0.9376], ["O", 0.4043, 0.7423, 0.7914], ["Y", 0.3149, 0.8476, 0.747], ["O", 0.6535, 0.5393, 0.7331], ["O", 0.6631, 0.8036, 0.7722], ["O", 0.3702, 0.882, 0.4872], ["O", 0.2099, 0.2349, 0.5185], ["O", 0.0997, 0.6234, 0.6615], ["O", 0.7945, 0.4713, 0.954], ["Y", 0.9233, 0.9918, 0.7316], ["O", 0.3218, 0.5354, 0.855], ["O", 0.1804, 0.8339, 0.7926], ["Y", 0.382, 0.4259, 0.566], ["O", 0.3967, 0.9702, 0.6393], ["Y", 0.9472, 0.4751, 0.8257], ["O", 0.109, 0.2702, 0.7605], ["Y", 0.9007, 0.3763, 0.9172], ["Y", 0.7126, 0.5869, 0.9079], ["Zr", 0.733, 0.7622, 0.6568], ["O", 0.0086, 0.5089, 0.8966], ["Y", 0.2105, 0.9373, 0.6484], ["O", 0.7834, 0.9973, 0.7766], ["Y", 0.8675, 0.1213, 0.8233], ["O", 0.1601, 0.0711, 0.8811], ["Zr", 0.6315, 0.962, 0.7541], ["O", 0.3933, 0.7364, 0.8828], ["O", 0.0268, 0.0421, 0.7852], ["Y", 0.3249, 0.8667, 0.5544], ["O", 0.5253, 0.3597, 0.696], ["O", 0.8726, 0.63, 0.7929], ["O", 0.8969, 0.3607, 0.4914], ["O", 0.8503, 0.6225, 0.6893]]}, "structure_after_r2scan": {"lattice_angstrom": [[12.272, 0.0, 0.0], [0.0, 12.272, 0.0], [0.0, 0.0, 32.63]], "sites_fractional": [["Ga", 0.9589, 0.9603, 0.4821], ["Ga", 0.2677, 0.2672, 0.4709], ["Ga", 0.973, 0.4735, 0.472], ["Ga", 0.2744, 0.7613, 0.4675], ["Ga", 0.4704, 0.9727, 0.472], ["Ga", 0.7812, 0.2633, 0.4707], ["Ga", 0.4699, 0.4731, 0.4723], ["Ga", 0.7565, 0.7709, 0.4839], ["Sb", 0.1245, 0.3767, 0.4256], ["Sb", 0.3708, 0.1223, 0.4229], ["Sb", 0.1132, 0.8688, 0.4304], ["Sb", 0.3758, 0.6167, 0.4222], ["Sb", 0.6286, 0.3756, 0.4266], ["Sb", 0.8812, 0.1141, 0.4265], ["Sb", 0.6215, 0.868, 0.4285], ["Sb", 0.868, 0.6295, 0.4304], ["Ga", 0.0008, 0.2462, 0.378], ["Ga", 0.2388, 0.9936, 0.3783], ["Ga", 0.9969, 0.7452, 0.3787], ["Ga", 0.2456, 0.4978, 0.3757], ["Ga", 0.5015, 0.2486, 0.3772], ["Ga", 0.7464, 0.9973, 0.3789], ["Ga", 0.5023, 0.7483, 0.3771], ["Ga", 0.7521, 0.5059, 0.378], ["Sb", 0.125, 0.125, 0.3291], ["Sb", 0.375, 0.375, 0.3291], ["Sb", 0.125, 0.625, 0.3291], ["Sb", 0.375, 0.875, 0.3291], ["Sb", 0.625, 0.125, 0.3291], ["Sb", 0.875, 0.375, 0.3291], ["Sb", 0.625, 0.625, 0.3291], ["Sb", 0.875, 0.875, 0.3291], ["Ga", 0.0, 0.0, 0.2821], ["Ga", 0.25, 0.25, 0.2821], ["Ga", 0.0, 0.5, 0.2821], ["Ga", 0.25, 0.75, 0.2821], ["Ga", 0.5, 0.0, 0.2821], ["Ga", 0.75, 0.25, 0.2821], ["Ga", 0.5, 0.5, 0.2821], ["Ga", 0.75, 0.75, 0.2821], ["Sb", 0.125, 0.375, 0.2351], ["Sb", 0.375, 0.125, 0.2351], ["Sb", 0.125, 0.875, 0.2351], ["Sb", 0.375, 0.625, 0.2351], ["Sb", 0.625, 0.375, 0.2351], ["Sb", 0.875, 0.125, 0.2351], ["Sb", 0.625, 0.875, 0.2351], ["Sb", 0.875, 0.625, 0.2351], ["Ga", 0.0, 0.25, 0.188], ["Ga", 0.25, 0.0, 0.188], ["Ga", 0.0, 0.75, 0.188], ["Ga", 0.25, 0.5, 0.188], ["Ga", 0.5, 0.25, 0.188], ["Ga", 0.75, 0.0, 0.188], ["Ga", 0.5, 0.75, 0.188], ["Ga", 0.75, 0.5, 0.188], ["Sb", 0.125, 0.125, 0.141], ["Sb", 0.375, 0.375, 0.141], ["Sb", 0.125, 0.625, 0.141], ["Sb", 0.375, 0.875, 0.141], ["Sb", 0.625, 0.125, 0.141], ["Sb", 0.875, 0.375, 0.141], ["Sb", 0.625, 0.625, 0.141], ["Sb", 0.875, 0.875, 0.141], ["Ga", 0.9974, 0.0018, 0.0959], ["Ga", 0.2483, 0.2551, 0.0919], ["Ga", 0.0039, 0.4996, 0.0902], ["Ga", 0.2576, 0.7427, 0.0906], ["Ga", 0.4971, 0.003, 0.0916], ["Ga", 0.7455, 0.2539, 0.0923], ["Ga", 0.4963, 0.5036, 0.0894], ["Ga", 0.7527, 0.7502, 0.0937], ["Sb", 0.141, 0.3859, 0.0391], ["Sb", 0.3672, 0.127, 0.0431], ["Sb", 0.1195, 0.8741, 0.0501], ["Sb", 0.3925, 0.6419, 0.0352], ["Sb", 0.6145, 0.3695, 0.0414], ["Sb", 0.8856, 0.134, 0.0485], ["Sb", 0.6406, 0.8877, 0.0461], ["Sb", 0.8791, 0.6338, 0.0442], ["Ga", 0.0427, 0.2199, 0.0021], ["Ga", 0.2215, 0.0074, 0.0007], ["Ga", 0.9791, 0.7904, 0.997], ["Ga", 0.2852, 0.4985, 0.9851], ["Ga", 0.4562, 0.2739, 0.9915], ["Ga", 0.7795, 0.004, 0.9987], ["Ga", 0.5889, 0.7502, 0.9879], ["Ga", 0.7339, 0.5177, 0.0032], ["O", 0.9686, 0.7975, 0.8307], ["Y", 0.0943, 0.9297, 0.8379], ["Zr", 0.9627, 0.2713, 0.7286], ["O", 0.4865, 0.8549, 0.7241], ["O", 0.9865, 0.2212, 0.8634], ["O", 0.291, 0.2684, 0.6081], ["Y", 0.6111, 0.1268, 0.8994], ["Y", 0.4818, 0.4164, 0.7561], ["O", 0.6963, 0.9126, 0.8614], ["O", 0.929, 0.9902, 0.8784], ["O", 0.8224, 0.9017, 0.4992], ["O", 0.0302, 0.1115, 0.7026], ["O", 0.3118, 0.1655, 0.7145], ["Zr", 0.7318, 0.0068, 0.6499], ["O", 0.2823, 0.9355, 0.9557], ["Y", 0.9673, 0.1524, 0.6342], ["Y", 0.8495, 0.4435, 0.6507], ["Zr", 0.8143, 0.5054, 0.7477], ["Y", 0.795, 0.8962, 0.916], ["O", 0.1974, 0.6113, 0.7488], ["O", 0.9866, 0.3189, 0.6654], ["O", 0.7427, 0.1964, 0.8601], ["O", 0.0592, 0.7497, 0.9519], ["O", 0.9757, 0.482, 0.6028], ["Y", 0.5772, 0.5059, 0.6661], ["Y", 0.0457, 0.6958, 0.781], ["O", 0.8044, 0.3965, 0.7928], ["Zr", 0.487, 0.5904, 0.8526], ["Y", 0.6708, 0.2491, 0.7064], ["O", 0.2329, 0.4102, 0.6881], ["O", 0.8794, 0.8954, 0.9781], ["O", 0.8057, 0.1432, 0.6712], ["O", 0.4926, 0.5194, 0.5247], ["O", 0.4588, 0.7577, 0.5858], ["Y", 0.0062, 0.8831, 0.5883], ["O", 0.6472, 0.6182, 0.9742], ["O", 0.1258, 0.3985, 0.8279], ["Y", 0.2663, 0.5896, 0.6885], ["O", 0.1116, 0.0538, 0.6128], ["Zr", 0.1753, 0.4779, 0.8833], ["O", 0.4847, 0.5043, 0.6093], ["Y", 0.476, 0.797, 0.6534], ["Y", 0.8042, 0.0579, 0.5496], ["O", 0.2528, 0.9607, 0.7168], ["O", 0.1278, 0.1091, 0.9762], ["Zr", 0.94, 0.3628, 0.5567], ["O", 0.8011, 0.8844, 0.6882], ["O", 0.9817, 0.0093, 0.5346], ["Y", 0.2674, 0.7014, 0.8378], ["O", 0.1883, 0.8169, 0.5906], ["O", 0.9908, 0.7307, 0.5533], ["O", 0.2498, 0.7102, 0.5193], ["Y", 0.2425, 0.7638, 0.9388], ["O", 0.0032, 0.508, 0.5259], ["O", 0.4705, 0.2028, 0.9402], ["Y", 0.5718, 0.6298, 0.5675], ["Y", 0.364, 0.2842, 0.6716], ["O", 0.9876, 0.7895, 0.7298], ["O", 0.6473, 0.8591, 0.6319], ["Y", 0.527, 0.2108, 0.5034], ["Zr", 0.9941, 0.7165, 0.6739], ["O", 0.3411, 0.337, 0.7821], ["Y", 0.1271, 0.41, 0.6302], ["O", 0.8183, 0.3639, 0.7119], ["O", 0.6319, 0.039, 0.704], ["Y", 0.5374, 0.844, 0.8829], ["Y", 0.0068, 0.6945, 0.8893], ["O", 0.7083, 0.6097, 0.6159], ["O", 0.7941, 0.45, 0.8709], ["O", 0.8297, 0.7201, 0.8936], ["O", 0.8887, 0.7372, 0.6244], ["O", 0.2288, 0.5693, 0.9383], ["O", 0.7287, 0.0481, 0.9472], ["O", 0.5107, 0.2604, 0.5656], ["O", 0.3112, 0.0346, 0.5728], ["O", 0.2566, 0.101, 0.7976], ["Y", 0.4309, 0.182, 0.806], ["O", 0.3056, 0.7632, 0.6785], ["Y", 0.7838, 0.7809, 0.8251], ["O", 0.722, 0.6882, 0.5296], ["O", 0.1665, 0.7984, 0.8821], ["O", 0.2334, 0.4956, 0.5855], ["O", 0.8706, 0.1722, 0.7607], ["O", 0.6202, 0.6879, 0.8603], ["Y", 0.4376, 0.0378, 0.7041], ["O", 0.3903, 0.3474, 0.4923], ["O", 0.9618, 0.2434, 0.9554], ["O", 0.3817, 0.3907, 0.9672], ["Y", 0.1824, 0.4173, 0.7629], ["O", 0.9952, 0.4356, 0.755], ["O", 0.5537, 0.4785, 0.8889], ["O", 0.6904, 0.36, 0.6469], ["O", 0.4766, 0.0118, 0.8868], ["O", 0.7045, 0.2035, 0.5154], ["O", 0.5115, 0.0347, 0.7757], ["O", 0.2155, 0.3352, 0.9015], ["Zr", 0.1754, 0.0968, 0.7455], ["O", 0.8658, 0.9953, 0.6095], ["Y", 0.1412, 0.6416, 0.5631], ["O", 0.5073, 0.0447, 0.5203], ["O", 0.4342, 0.5625, 0.7126], ["Zr", 0.2004, 0.1596, 0.5751], ["Y", 0.5504, 0.6695, 0.7515], ["Y", 0.6873, 0.2807, 0.5875], ["Y", 0.8596, 0.6208, 0.5685], ["Y", 0.3294, 0.0771, 0.9118], ["O", 0.1083, 0.6109, 0.8396], ["O", 0.6021, 0.6876, 0.6831], ["Y", 0.4101, 0.3452, 0.8975], ["O", 0.6634, 0.0867, 0.5972], ["O", 0.4871, 0.1593, 0.6565], ["O", 0.8592, 0.2161, 0.5783], ["O", 0.586, 0.2776, 0.7718], ["O", 0.533, 0.2566, 0.8589], ["Y", 0.018, 0.1073, 0.9158], ["O", 0.0527, 0.8595, 0.655], ["Y", 0.1694, 0.2237, 0.8406], ["O", 0.0667, 0.2745, 0.5867], ["O", 0.7938, 0.4246, 0.572], ["O", 0.5492, 0.5208, 0.8034], ["O", 0.3366, 0.2015, 0.8642], ["Y", 0.4759, 0.0856, 0.5969], ["Y", 0.6686, 0.3524, 0.8333], ["O", 0.6201, 0.8216, 0.9398], ["O", 0.4112, 0.7093, 0.7962], ["Y", 0.3122, 0.8083, 0.7458], ["O", 0.658, 0.5212, 0.7327], ["O", 0.665, 0.7871, 0.7748], ["O", 0.3678, 0.872, 0.4874], ["O", 0.2177, 0.2124, 0.5187], ["O", 0.1047, 0.6069, 0.656], ["O", 0.7952, 0.4679, 0.9554], ["Y", 0.9236, 0.9774, 0.7328], ["O", 0.3292, 0.5209, 0.859], ["O", 0.1888, 0.8165, 0.7954], ["Y", 0.3844, 0.4123, 0.5667], ["O", 0.4058, 0.9561, 0.643], ["Y", 0.9476, 0.4573, 0.8259], ["O", 0.1114, 0.2501, 0.7604], ["Y", 0.8963, 0.3709, 0.9182], ["Y", 0.7105, 0.5801, 0.9084], ["Zr", 0.7407, 0.7428, 0.657], ["O", 0.008, 0.4983, 0.8959], ["Y", 0.2174, 0.9202, 0.6487], ["O", 0.7885, 0.9695, 0.7807], ["Y", 0.8635, 0.1096, 0.8256], ["O", 0.1625, 0.0639, 0.8811], ["Zr", 0.6349, 0.9443, 0.7565], ["O", 0.3932, 0.7304, 0.8873], ["O", 0.0429, 0.0182, 0.7822], ["Y", 0.3325, 0.852, 0.5545], ["O", 0.5146, 0.3541, 0.6949], ["O", 0.8795, 0.6106, 0.7933], ["O", 0.8934, 0.3481, 0.4929], ["O", 0.8574, 0.6006, 0.6902]]}, "definitions": "The barrier for holes is the channel's valence edge less the insulator's, and that for electrons is the insulator's conduction edge less the channel's. By our own rule, the glass's valence edge passes over one filled level for every 20 anions, which in oxides usually puts it 0.2 to 0.7 eV under the highest, and with nitrogen can put it further. Its conduction edge passes over up to as many empty levels that are spread over fewer than ten atoms.", "run_times": ["r²SCAN and HSE06 on the channel's crystal in our DFT code (8 atoms): 64 s on 16 vCPUs (AMD EPYC).", "melt, quench and vibrations of the glass with PET-MAD, 6 runs (104 atoms): 812 to 2,100 s each on 4 vCPUs (AMD EPYC, Intel Xeon).", "r²SCAN relaxation of the glass in our DFT code, 6 runs (104 atoms): 89 to 534 s each on 16 vCPUs (AMD EPYC).", "levels of the glass in our DFT code, once with HSE06 and twice with dielectric-dependent PBE0, 6 runs (104 atoms): 220 to 393 s each on 16 vCPUs (AMD EPYC).", "melt and quench of the insulator on the channel with PET-MAD, 10 runs (243 atoms): 557 to 1,540 s each on 16 vCPUs (AMD EPYC, Intel Xeon).", "r²SCAN relaxation of the stack in our DFT code, 10 runs (243 atoms): 307 to 1,612 s each on 16 vCPUs (AMD EPYC, Intel Xeon)."]}